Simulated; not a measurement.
{"material": "amorphous As₂₄Ga₅Se₇₁", "family": "selector and phase-change alloys", "design": {"base": "Se", "second": "As", "second_percent": 24, "third": "Ga", "third_percent": 5, "fourth": null, "fourth_percent": 0}, "nominal_atomic_percent": {"As": 24.0, "Ga": 5.0, "Se": 71.0}, "method": "One cell of this glass, which learned potentials quenched from the melt and DFT then relaxed. One cell's values scatter about the glass's. The melts were cooled under a load, which was chosen to bring six trial glasses near their measured densities. So fast a quench leaves more disorder than a real glass has, and the composition may really crystallise or unmix. VASP then calculated the cells in r²SCAN+rVV10 at one k-point, without spin. A cell counts as relaxed if no force is over 0.15 eV/Å. A learned potential proposes how the ions follow a strain or a field, and directions in which it slides are pinned. That can leave one cell's modulus a fifth too high. The moduli are Voigt's averages, an upper bound. Neighbours are counted within 0.4 Å of the sum of their covalent radii but not across four-membered rings, and their means are over the atoms. The mean bond length averages each kind of bond's median. The formation energy is from the elements' crystals and molecules, whose runs had their own cutoff and k-meshes, with no correction. The electrons' responses are plain r²SCAN's. The spectrum is of independent electrons on a finer mesh, with the empty bands raised by HSE06's shift. Tauc's line is fitted where α is 100,000 to 400,000 per cm. The index is at 1550 nm, from that spectrum alone. The index leaves out the defects' absorption, below the Tauc gap or under 0.25 eV in r²SCAN. A nearly gapless cell's index can be a fifth from the others'.", "check_against_measurements": {"summary": "Against measurements on chalcogenide films and glasses, this method's mean error, and its root-mean-square error in a change, were: density 3% low and 4% (32 cases, and 1 with no value); Young's modulus 14% low and 20% (32 cases); index 7% high and 11% (18 cases); dielectric constant κ 4% high and 24% (8 cases, and 2 with no value); Tauc gap 22% low and 29% (27 cases). Over amorphous materials of all sorts, they were 1% high and 2% for 50 bond lengths, and 1% high and 13% for 53 coordination numbers. Between like materials the Tauc gap did no better than predicting no change. There were too few cases to judge dielectric constant κ. No formation energy or thermal conductivity was compared.", "properties": {"density": {"bar": "met", "least_change_taken_as_resolved": "10%"}, "Young's modulus": {"bar": "missed, with an error in a change of 20%, against a bar of 13% and 44% for predicting no change", "least_change_taken_as_resolved": "22%"}, "refractive index": {"bar": "missed, with an error in a change of 11%, against a bar of 3.5% and 22% for predicting no change", "least_change_taken_as_resolved": "13%"}, "mean bond length": {"bar": "missed, with an error in a change of 2.7% among films, against a bar of 2% and 22% for predicting no change", "least_change_taken_as_resolved": "4%"}, "mean coordination number": {"bar": "missed, with an error in a change of 13% (15% among films), against a bar of 10% and 69% for predicting no change", "least_change_taken_as_resolved": "17%"}}, "failed": {"Tauc gap, between like materials": "an error in a change of 29%, against a bar of 9% and 24% for predicting no change"}}, "atoms_in_the_cell": {"As": 23, "Ga": 5, "Se": 69}, "density_g_per_cm3": 4.444, "youngs_modulus_gpa": 16.41, "mean_coordination": 2.371, "mean_bond_length_angstrom": 2.405, "formation_energy_ev_per_atom": -0.074, "bulk_modulus_gpa": 13.798, "shear_modulus_gpa": 6.303, "failures": [], "structure_from_the_learned_potential": {"cubic_cell_side_angstrom": 14.047, "positions_angstrom": {"As": [[10.514, 1.691, 0.899], [13.625, 6.229, 2.173], [12.927, 3.582, 5.874], [2.173, 5.105, 6.164], [0.742, 8.046, 13.174], [6.586, 11.34, 1.349], [4.998, 0.872, 3.52], [9.266, 2.55, 9.353], [13.292, 1.032, 13.197], [8.639, 8.431, 5.772], [9.62, 10.357, 13.457], [13.957, 10.499, 8.651], [1.453, 9.375, 2.594], [3.752, 4.054, 1.736], [9.251, 6.321, 8.594], [13.425, 11.39, 4.939], [7.819, 13.046, 11.557], [7.472, 11.431, 3.739], [9.957, 4.999, 2.496], [11.437, 5.343, 13.54], [6.674, 8.93, 11.699], [0.642, 1.905, 8.788], [6.411, 6.028, 4.956]], "Ga": [[0.999, 11.448, 13.633], [5.245, 11.505, 10.101], [2.132, 13.764, 11.011], [4.627, 0.527, 8.371], [3.852, 11.763, 3.542]], "Se": [[8.91, 0.854, 7.612], [1.51, 6.401, 0.778], [2.163, 13.499, 13.388], [9.139, 5.105, 0.233], [11.798, 9.771, 9.53], [2.079, 10.514, 4.659], [1.128, 8.385, 8.353], [12.351, 0.155, 1.203], [11.139, 2.064, 12.64], [7.392, 6.586, 11.456], [6.68, 7.315, 6.947], [14.011, 13.973, 9.924], [4.829, 6.843, 13.946], [0.077, 3.596, 10.461], [9.595, 11.475, 6.798], [2.862, 4.388, 8.354], [9.942, 0.503, 4.081], [2.929, 13.914, 3.005], [2.711, 11.588, 7.7], [4.513, 10.301, 1.734], [2.69, 7.908, 10.014], [13.018, 9.707, 6.59], [8.795, 9.914, 11.206], [5.203, 5.856, 11.865], [5.649, 11.896, 5.134], [11.748, 3.382, 2.151], [0.792, 2.404, 4.942], [2.774, 11.493, 10.1], [8.275, 13.561, 2.793], [13.958, 5.556, 6.831], [7.883, 7.496, 3.703], [12.463, 2.259, 7.842], [3.693, 1.403, 10.378], [3.118, 7.32, 6.041], [14.037, 7.907, 3.821], [5.943, 1.151, 1.299], [8.16, 3.484, 3.048], [13.147, 11.844, 12.17], [9.263, 12.723, 13.477], [5.156, 4.241, 7.966], [5.756, 12.123, 12.364], [8.46, 4.175, 7.769], [11.854, 7.299, 0.893], [11.237, 5.434, 9.746], [5.776, 5.381, 1.454], [1.57, 6.515, 11.49], [4.316, 3.163, 3.864], [13.367, 0.682, 4.379], [0.34, 3.016, 0.03], [7.606, 1.31, 12.402], [10.789, 11.474, 4.55], [1.649, 3.037, 12.135], [13.394, 13.33, 6.308], [5.509, 2.197, 6.858], [5.863, 9.268, 9.483], [7.846, 9.381, 0.774], [2.478, 9.645, 13.06], [11.046, 6.831, 11.631], [2.802, 13.784, 6.96], [13.892, 10.862, 1.627], [7.128, 2.531, 10.486], [12.482, 9.624, 11.763], [10.415, 6.982, 6.589], [8.971, 2.454, 4.996], [4.15, 2.226, 0.267], [4.277, 6.906, 4.071], [6.308, 12.934, 8.581], [10.651, 9.291, 3.895], [10.33, 13.075, 8.248]]}}, "structure_relaxed_by_dft": {"cubic_cell_side_angstrom": 14.112, "positions_angstrom": {"As": [[10.631, 1.656, 0.764], [13.749, 6.32, 2.189], [13.101, 3.669, 5.847], [2.339, 5.208, 6.278], [0.806, 8.138, 13.248], [6.45, 11.539, 0.807], [5.21, 1.068, 3.478], [9.487, 2.309, 9.354], [13.422, 1.244, 13.084], [8.77, 8.242, 5.833], [9.553, 10.153, 13.387], [13.842, 10.63, 8.664], [1.452, 9.457, 2.594], [3.598, 4.244, 2.012], [9.536, 6.085, 8.537], [13.725, 11.57, 4.879], [7.907, 13.026, 11.666], [7.524, 11.461, 3.969], [10.072, 4.982, 2.486], [11.485, 5.392, 13.538], [6.621, 8.697, 11.608], [0.802, 1.887, 8.768], [6.426, 6.0, 4.861]], "Ga": [[1.047, 11.515, 13.669], [5.153, 11.364, 10.179], [2.09, 13.821, 11.069], [4.622, 0.542, 8.553], [4.027, 11.997, 3.709]], "Se": [[9.148, 0.58, 7.63], [1.638, 6.64, 0.863], [2.089, 13.63, 13.456], [9.2, 5.235, 0.235], [11.761, 9.75, 9.602], [2.069, 10.671, 4.699], [0.888, 8.498, 8.295], [12.555, 0.203, 0.985], [11.238, 2.161, 12.574], [7.324, 6.402, 11.295], [6.884, 7.086, 6.956], [14.096, 14.045, 9.873], [4.842, 6.775, 13.923], [0.113, 3.504, 10.503], [8.964, 11.087, 7.632], [2.952, 4.566, 8.525], [10.165, 0.384, 3.729], [3.091, 0.002, 3.217], [2.673, 11.598, 7.813], [4.612, 10.467, 1.873], [2.396, 8.106, 10.023], [12.847, 10.06, 6.537], [8.693, 9.842, 11.129], [5.119, 5.732, 11.852], [5.785, 12.215, 5.396], [11.837, 3.366, 2.025], [0.92, 2.525, 4.892], [2.709, 11.53, 10.222], [8.369, 13.406, 2.668], [0.013, 5.641, 6.773], [8.012, 7.453, 3.7], [12.683, 2.29, 7.798], [3.619, 1.446, 10.509], [3.254, 7.434, 6.2], [14.002, 8.075, 3.813], [5.752, 1.478, 1.159], [8.283, 3.443, 3.088], [13.293, 11.839, 12.112], [9.484, 12.554, 13.462], [5.245, 4.222, 8.202], [5.696, 12.202, 12.545], [8.64, 3.923, 7.785], [12.041, 7.35, 0.813], [11.546, 5.427, 9.741], [5.697, 5.336, 1.466], [1.386, 6.599, 11.477], [4.354, 3.258, 4.056], [13.582, 0.794, 4.27], [0.379, 3.279, 14.064], [7.815, 1.184, 12.5], [9.682, 11.579, 5.265], [1.778, 3.385, 12.174], [13.465, 13.5, 6.195], [5.503, 2.195, 7.031], [5.726, 9.177, 9.437], [7.604, 9.488, 0.601], [2.565, 9.721, 13.114], [11.054, 6.829, 11.585], [2.935, 13.77, 7.024], [13.979, 10.912, 1.564], [7.388, 2.4, 10.537], [12.493, 9.66, 11.84], [10.626, 6.767, 6.504], [9.244, 2.267, 4.856], [3.659, 2.332, 0.557], [4.34, 7.167, 4.165], [6.306, 13.027, 9.001], [10.597, 9.835, 4.092], [10.286, 12.774, 8.517]]}}, "run_times": ["melt and quench on a learned NEP in LAMMPS, and an anneal on PET-MAD-S 1.6, 6 runs (97 to 103 atoms): 1,037 to 1,305 s each on 4 vCPUs (AMD EPYC).", "r²SCAN+rVV10 relaxation in VASP, 6 runs (97 to 103 atoms): 551 to 3,371 s each on 16 vCPUs (AMD EPYC, Intel Xeon).", "a step, with no result, 4 runs: 73 to 168 s each on 16 vCPUs (AMD EPYC, Intel Xeon).", "r²SCAN+rVV10 elastic constants in VASP, 6 runs (97 to 103 atoms): 599 to 1,605 s each on 16 vCPUs (AMD EPYC, Intel Xeon).", "HSE06 levels in VASP, 4 runs (97 to 103 atoms): 160 to 4,126 s each on 16 vCPUs (AMD EPYC).", "r²SCAN optical spectrum in VASP, 4 runs (97 to 103 atoms): 558 to 734 s each on 16 vCPUs (AMD EPYC, Intel Xeon)."]}